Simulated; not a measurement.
{"formula": "SrGeO3", "space_group": "C2/c", "property": "band gap under pressure", "method": {"name": "r²SCAN, from cells of slightly less and more volume with the shape and atoms relaxed, at 0 K", "program": "dft", "known_error": "In our tests of r²SCAN on nine mostly stiff crystals without moments, the gap's dE/d ln V was on average 1.0 eV from the measured one and its dE/dP 7 meV per GPa, though a soft crystal's error per GPa can be many times that."}, "notes": ["The remaining notes are on the crystal's structure and ground state.", "The gap in r²SCAN is typically 20 to 30% too narrow, by our tests."], "structure": {"cell": {"a": 12.562, "b": 7.273, "c": 11.265, "beta": 111.34}, "sites": [["Sr", "4c", 0.25, 0.25, 0], ["Sr", "8f", 0.0858, 0.2437, 0.4993], ["Ge", "4e", 0, 0.8433, 0.25], ["Ge", "8f", 0.1295, 0.4525, 0.2463], ["O", "4e", 0, 0.3504, 0.25], ["O", "8f", 0.0506, 0.0612, 0.899], ["O", "8f", 0.1161, 0.3011, 0.7486], ["O", "8f", 0.1251, 0.4066, 0.0951], ["O", "8f", 0.2276, 0.4038, 0.3944]], "relaxed_in": "r²SCAN", "starting_structure": "a measured one from the Crystallography Open Database"}, "values": {"gap_slope_with_pressure_meV_per_GPa": 24.6, "gap_slope_with_log_volume_eV": -1.69, "least_direct_gap_slope_with_log_volume_eV": -1.48, "hydrostatic_bulk_modulus_GPa": 68.5}, "measured": ["Measured on SrGeO3 (Pm-3m): bulk modulus 194 GPa (powder X-ray diffraction in a diamond anvil cell).", "Measured on SrGeO3 (Pm-3m): bulk modulus 203 GPa (powder, synchrotron X-ray diffraction at 22-55 GPa)."], "ground_state": {"method": "r²SCAN", "program": "dft", "energy_above_hull_meV_per_atom": 0, "band_gap_eV": 4.13, "magnetic_order": "none"}, "notes_on_the_results": {"notes": ["With 2% less and more volume (steps of 0.02 in ln V), and the shape and atoms relaxed, the pressure changes by +1.43 and −1.31 GPa, which is a bulk modulus of 68.5 GPa. Each 1% of volume changes a by 0.45%, b by 0.46% and c by 0.14%, and the angles too.", "The r²SCAN gap changes by +32 meV when squeezed and by −35 meV when stretched, so dE/d ln V is −1.69 eV and dE/dP is 24.6 meV per GPa.", "The least direct gap changes by +28 meV when squeezed and by −31 meV when stretched, so its dE/d ln V is −1.48 eV and its dE/dP is 21.6 meV per GPa."]}, "run_times": {"this_property": ["r²SCAN relaxation in a fixed cell, 7 runs (30 atoms, 75 k-points): from 57 s (3 steps) to 2.3 min (6 steps) on 16 vCPUs, summing to 12 min.", "r²SCAN single point with band energies, 3 runs (30 atoms, 24 k-points, bands at 36 k-points): 19 to 28 s each on 16 vCPUs, summing to 74 s.", "Together these used 3.5 vCPU-hours."]}}